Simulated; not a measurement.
{"formula": "MoO(PO4)", "space_group": "P-1", "property": "magnetic ground state among collinear orders", "method": {"name": "r²SCAN+U (U = 2.7 eV on Mo)", "program": "dft", "known_error": "On oxides and halides with a U in our tests, it told rightly whether a magnet has a net moment or is an antiferromagnet in 158 of 184, missed measured ordered moments by 0.3 μB on average, and gave an order to 10 of 11 that really have none. Its competing phases and elements may have used any of our builds. Put on one zero, their energies agreed within 0.13 meV per atom in nine of ten, but about one magnetic run in fifty ended in another state."}, "notes": ["The moments are spins alone, and a site's is that within a sphere whose radius is about 0.4 of its atom's shortest bond. That holds only a third to three quarters of a 4d or 5d ion's spin.", "A label such as Mo1 counts that element's sites, in the structure's order.", "The gap in r²SCAN+U may be too narrow, but a U on Mo or W can also open a gap in a crystal that is really a metal.", "A U can give moments to a compound with one d electron that really has none, as it does the metal SrVO₃, and VO₂, whose ions really pair."], "caution": "Some of these results are doubtful; see the notes after them.", "structure": {"cell": {"a": 7.179, "b": 7.441, "c": 7.561, "alpha": 88.85, "beta": 90.47, "gamma": 62.53}, "sites": [["Mo", "2i", 0.2013, 0.0388, 0.2692], ["Mo", "2i", 0.2963, 0.4541, 0.7717], ["P", "2i", 0.0291, 0.7379, 0.1051], ["P", "2i", 0.4768, 0.2578, 0.3945], ["O", "2i", 0.0206, 0.7573, 0.6706], ["O", "2i", 0.0536, 0.3987, 0.8104], ["O", "2i", 0.1008, 0.8293, 0.2552], ["O", "2i", 0.1443, 0.094, 0.009], ["O", "2i", 0.2204, 0.6138, 0.9911], ["O", "2i", 0.2968, 0.3787, 0.5201], ["O", "2i", 0.3379, 0.9088, 0.5007], ["O", "2i", 0.394, 0.1641, 0.2546], ["O", "2i", 0.4532, 0.6039, 0.7036], ["O", "2i", 0.4992, 0.2291, 0.8351]], "relaxed_in": "r²SCAN+U (U = 2.7 eV on Mo)", "starting_structure": "a calculated one from the Materials Project"}, "values": {"magnetic_order": "antiferromagnetic", "kind_of_order_is_decided_in_this_method": true, "net_moment_μB_per_formula_unit": 0.0, "site_moments_μB": {"Mo1": [0.43, -0.43], "Mo2": [0.43, -0.43], "O1": [0.08, -0.08], "O10": [0.08, -0.08]}, "list_of_orders": [{"order": "spins opposed in none of the Mo1–Mo2 pairs at 3.80 Å, all at 3.82 Å, none of the Mo1–Mo1 pairs at 4.74 Å and none of the Mo2–Mo2 pairs at 4.77 Å", "energy_meV_per_magnetic_atom": -6.6}, {"order": "the ground state's order (spins opposed in none of the Mo1–Mo2 pairs at 3.80 Å, none at 3.82 Å, all of the Mo1–Mo1 pairs at 4.74 Å and all of the Mo2–Mo2 pairs at 4.77 Å)", "energy_meV_per_magnetic_atom": -6.4}, {"order": "spins opposed in all of the Mo1–Mo2 pairs at 3.80 Å, none at 3.82 Å, none of the Mo1–Mo1 pairs at 4.74 Å and none of the Mo2–Mo2 pairs at 4.77 Å", "energy_meV_per_magnetic_atom": -5.9}, {"order": "parallel spins", "energy_meV_per_magnetic_atom": 0}]}, "ground_state": {"method": "r²SCAN+U", "program": "dft", "energy_above_hull_meV_per_atom": 12}, "notes_on_the_results": {"notes": ["By their coarse meshes of k-points, the list's energies can be several meV off.", "Started from a learned potential's guess instead, DFT relaxes the crystal into another form, with space group P2_1/c and 12.40 Å³ per atom, which is 7 meV per atom lower. That form is antiferromagnetic, with moments of up to 0.43 μB within atomic spheres.", "The crystal lies 12 meV per atom above another structure of this formula, one from the Materials Project in space group P4/n.", "Spins are parallel out to 3.82 Å, and opposed in all of the Mo1–Mo1 pairs at 4.74 Å and in all of the Mo2–Mo2 pairs at 4.77 Å. The spins form alternating (001) layers, 3.8 Å apart.", "This is the lowest state found from 35 collinear starts. The list's distances and energies, per Mo, are from rougher runs with fewer k-points, on the structure relaxed from parallel spins. With the full k-points, and relaxed only where that promised a gain, this state lies 6.4 meV per Mo below parallel spins. Relaxing this order promised next to no gain, so its structure is the one to which the parallel start relaxed. The order that is lowest in the list has no final run to set against this one, so the pattern of the opposed spins is in doubt. The list leaves out further states, from −5.8 up.", "The electrons with a U may settle in several states, and this is the lowest that a search found in this cell."]}}